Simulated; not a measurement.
{"property": "binding energies and charge levels of a defect pair", "host": "diamond", "formula": "C", "space_group": "Fd-3m", "defect": "Ge on a site of C next to S on a site of C", "symbol": "Ge_C–S_C", "method": "The defects' values and the gaps are calculated by DFT, and not measured. The main ones are the hybrid HSE06's, with r²SCAN's beside them where those were obtained. The program is the DFT code, a plane-wave PAW code, at 420 eV, with one mean-value k-point in each supercell. In every functional the cell is held at r²SCAN's lattice, and the host's sites and the distances between them are r²SCAN's. At each charge r²SCAN relaxed many starts in the small cell (sites, bonds made or broken, spins and random moves), and the best of those in the main cell. HSE06 then relaxed the best few at the charges that might be stable, with further starts where a carrier might settle on one atom. In the main cell the lowest states' energies add r²SCAN's change from that k-point to a 2×2×2 mesh. Charged cells have Kumagai and Oba's correction (Phys. Rev. B 89, 195205), by our own code, with the static permittivity. Band edges are the perfect crystal's in the same functional, a hybrid's from a coarse mesh plus r²SCAN's change to a fine one, and they aren't shifted to the measured gap. As a check of the size, r²SCAN's lowest structures were relaxed again in the large cell. There is no spin–orbit coupling, dispersion term or vibrational energy. Each run's spin is collinear and fixed. Open shells with no net spin were tried only on dangling bonds in a covalent crystal, or where some moments had turned over by themselves. Holes on separate anions were mostly tried only with parallel spins, so their net spin is undecided.", "known_error": "Against 60 measured levels of pairs, most of them in Si and none a deep one in an oxide, this method's HSE06 missed by 0.09 eV on average and by at most 0.42, so close levels or spins may be in the wrong order, and 14 of the 60 came out metastable or at or beyond a band's edge. Against 18 measured binding energies HSE06 missed by 0.21 eV on average and by at most 0.74, nearly always binding too strongly. Other functionals' values weren't checked against measurements. Levels in wide-gap oxides and nitrides are probably less sure, since they move with the share of exact exchange. The large cell moved about 95% of r²SCAN's levels and bindings by 0.09 eV or less, though it tends to move a layered host's further. Searching 61 defects again, with three times the random moves, found a lower state in HSE06 for 5 of them, by 0.2 to 0.5 eV, and at 7 of 183 stable charges.", "definitions": "The two parts are nearest neighbours of their kinds of site, and an interstitial lies beside its partner or on an atom beside it. A binding energy is the separate parts' energy less the pair's, so it's positive where they attract. At a fixed charge the parts share it in the cheapest way that their counted states allow, which may leave a hole (h⁺) or an electron (e⁻) to the crystal. At a given Fermi level each has its own stable charge, and electrons come and go at that level. A neutral defect is the lowest of its neutral state and its charged ones with their carriers given to the crystal, at the band's edge or self-trapped. Each charge has the lowest sites, shape and spin that were found for it, so a level may join states on unlike sites. Levels are thermodynamic. Stable charges, structures and unlabelled values are HSE06's. A level at or just beyond an edge is of a localised state, and may lie inside the real gap, above all where HSE06's is too narrow. Another functional's values are for the same charges, from its own valence band, and may lie outside its own gap. They're left out where no such state was obtained in it, or its lowest isn't counted. A state isn't counted if a carrier has over 30% of its weight spread on the far half of the atoms, so shallow, hydrogen-like levels are missing, and such a donor or acceptor shows as charged across the gap. Nor is one in which the host breaks down at an extreme charge, by joining its anions with more holes than the parts bring or by further atoms leaving their sites, though most that have a milder charge's shape do count, as do most pairs with v_O at +2. Such states weren't searched in full. A state's energy is its cell's less the perfect cell's, with its electrons exchanged at the valence band's top and no reservoir for its atoms. Its nearest atoms are in Å from its middle. An atom's moment is the spin in its share of the cell, which can be a neighbour's dangling bond's. A small v is a vacancy.", "notes_with_values_in_HSE06_unless_they_name_another_method": [], "band_gap_eV": {"HSE06": 5.3, "r2SCAN": 4.36}, "binding_energies": {"at_fixed_charge": [{"reaction": "Ge_C(0) + S_C(+2) → Ge_C–S_C(+2)", "binding_eV": {"HSE06": -0.75, "r2SCAN": -0.77, "r2SCAN_in_the_large_cell": -0.72}}, {"reaction": "Ge_C(0) + S_C(+1) → Ge_C–S_C(+1)", "binding_eV": {"HSE06": -0.59, "r2SCAN": -0.63, "r2SCAN_in_the_large_cell": -0.58}}, {"reaction": "Ge_C(0) + S_C(0) → Ge_C–S_C(0)", "binding_eV": {"HSE06": -0.21, "r2SCAN": -0.26, "r2SCAN_in_the_large_cell": -0.22}}, {"reaction": "Ge_C(0) + S_C(-1) → Ge_C–S_C(-1)", "binding_eV": {"HSE06": 0.0, "r2SCAN": -0.14, "r2SCAN_in_the_large_cell": -0.16}}], "by_fermi_level_in_HSE06": [{"fermi_level": "the valence band's top", "reaction": "Ge_C(0) + S_C(+2) → Ge_C–S_C(+2)", "binding_eV": {"HSE06": -0.75}}, {"fermi_level": "mid-gap", "reaction": "Ge_C(0) + S_C(+1) → Ge_C–S_C(+1)", "binding_eV": {"HSE06": -0.59}}, {"fermi_level": "the conduction band's bottom", "reaction": "Ge_C(0) + S_C(-1) → Ge_C–S_C(-1)", "binding_eV": {"HSE06": 0.0}}], "between_neutral_defects_in_HSE06": {"binding_eV": {"HSE06": -0.21}, "with_their_carriers_in_the_crystal": []}, "further_apart_in_r2SCAN": {"charge": 2, "about": "Some pairings beyond nearest neighbours, on the nearest pair's kinds of site, each relaxed once at its spin, with no search. A negative energy means that it's bound more strongly.", "pairings": [{"sites_apart_Å": 2.52, "energy_above_the_nearest_pair_eV": {"r2SCAN": -0.91}}, {"sites_apart_Å": 2.95, "energy_above_the_nearest_pair_eV": {"r2SCAN": -0.85}}, {"sites_apart_Å": 3.56, "energy_above_the_nearest_pair_eV": {"r2SCAN": -0.75}}]}}, "stable_charges_in_HSE06": [2, 1, 0, -1], "charge_transition_levels": [{"transition": "(+2/+1)", "above_valence_band_eV": {"HSE06": 2.3, "r2SCAN": 1.74, "r2SCAN_in_the_large_cell": 1.71}, "below_conduction_band_in_HSE06_eV": 3.0}, {"transition": "(+1/0)", "above_valence_band_eV": {"HSE06": 3.38, "r2SCAN": 2.91, "r2SCAN_in_the_large_cell": 2.85}, "below_conduction_band_in_HSE06_eV": 1.92}, {"transition": "(0/-1)", "above_valence_band_eV": {"HSE06": 5.01, "r2SCAN": 4.32, "r2SCAN_in_the_large_cell": 4.32}, "below_conduction_band_in_HSE06_eV": 0.3}], "parts_alone": {"Ge_C": {"stable_charges_in_HSE06": [0], "charge_transition_levels": []}, "S_C": {"stable_charges_in_HSE06": [2, 1, 0, -1], "charge_transition_levels": [{"transition": "(+2/+1)", "above_valence_band_eV": {"HSE06": 2.47, "r2SCAN": 1.88, "r2SCAN_in_the_large_cell": 1.86}, "below_conduction_band_in_HSE06_eV": 2.84}, {"transition": "(+1/0)", "above_valence_band_eV": {"HSE06": 3.76, "r2SCAN": 3.28, "r2SCAN_in_the_large_cell": 3.21}, "below_conduction_band_in_HSE06_eV": 1.54}, {"transition": "(0/-1)", "above_valence_band_eV": {"HSE06": 5.21, "r2SCAN": 4.43, "r2SCAN_in_the_large_cell": 4.38}, "below_conduction_band_in_HSE06_eV": 0.09}]}}, "states": [{"method": "HSE06, with r²SCAN's change to the finer mesh in its energy", "charge": 2, "stable_for_fermi_levels_eV": [0.0, 2.3], "net_spin_μB": 0, "structure": "One S lies on a 4-fold site of C, with 3 C at 1.68 Å and 1 Ge at 2.01 Å. One Ge lies 0.30 Å from a 4-fold site of C, with 3 C at 1.74 to 1.75 Å and 1 S at 2.01 Å. Those two atoms are 2.01 Å apart.", "energy_eV": {"HSE06": -4684.251}, "of_which_Kumagai_Oba_correction_eV": 1.708, "nearest_atoms": ["S 0.58 -0.58 0.58", "Ge -0.58 0.58 -0.58", "C -0.50 -1.49 1.49", "C 1.49 0.50 1.49", "C 1.49 -1.49 -0.50", "C -1.45 -0.65 -1.45", "C 0.65 1.45 -1.45", "C -1.45 1.45 0.65"]}, {"method": "HSE06, with r²SCAN's change to the finer mesh in its energy", "charge": 1, "stable_for_fermi_levels_eV": [2.3, 3.38], "net_spin_μB": 1, "structure": "One Ge lies on a 4-fold site of C, with 3 C at 1.76 Å and 1 S at 2.02 Å. One S lies 0.36 Å from a 4-fold site of C, with 3 C at 1.71 to 1.72 Å and 1 Ge at 2.02 Å. Those two atoms are 2.02 Å apart. Its largest moments, in μB, are 0.29 on S, 0.16 on C, 0.16 on C and 0.11 on C.", "energy_eV": {"HSE06": -4681.946}, "of_which_Kumagai_Oba_correction_eV": 0.547, "nearest_atoms": ["Ge 0.58 -0.58 0.59", "S -0.58 0.58 -0.59", "C -1.40 1.40 0.67", "C 0.68 1.42 -1.39", "C -1.42 -0.68 -1.39", "C 1.54 -1.54 -0.53", "C -0.54 -1.54 1.55", "C 1.54 0.54 1.55"]}, {"method": "HSE06, with r²SCAN's change to the finer mesh in its energy", "charge": 0, "stable_for_fermi_levels_eV": [3.38, 5.01], "net_spin_μB": 0, "structure": "One S lies 0.43 Å from a 4-fold site of C, with 3 C at 1.72 to 1.75 Å and 1 Ge at 1.99 Å. One Ge lies on a 4-fold site of C, with 3 C at 1.76 to 1.77 Å and 1 S at 1.99 Å. Those two atoms are 1.99 Å apart.", "energy_eV": {"HSE06": -4678.562}, "of_which_Kumagai_Oba_correction_eV": 0, "nearest_atoms": ["S -0.54 0.54 -0.65", "Ge 0.54 -0.54 0.65", "C -1.56 -0.72 -1.22", "C 0.72 1.56 -1.22", "C -1.36 1.36 0.65", "C 1.53 -1.53 -0.41", "C -0.56 -1.52 1.64", "C 1.52 0.56 1.64"]}, {"method": "HSE06, with r²SCAN's change to the finer mesh in its energy", "charge": -1, "stable_for_fermi_levels_eV": [5.01, 5.3], "net_spin_μB": 1, "structure": "One S lies 0.53 Å from a 4-fold site of C, with 5 C at 1.71 to 2.21 Å and 1 Ge at 1.98 Å. One Ge lies on a 4-fold site of C, with 3 C at 1.77 to 1.78 Å and 1 S at 1.98 Å. Those two atoms are 1.98 Å apart. Its largest moments, in μB, are 0.37 on C and 0.28 on S.", "energy_eV": {"HSE06": -4673.556}, "of_which_Kumagai_Oba_correction_eV": 0.059, "nearest_atoms": ["S -0.51 0.51 -0.68", "Ge 0.51 -0.51 0.68", "C -1.52 -0.77 -1.19", "C 0.77 1.52 -1.19", "C 1.53 -1.53 -0.33", "C -0.54 -1.52 1.71", "C 1.52 0.54 1.71", "C -1.40 1.40 0.87"]}, {"method": "HSE06, with r²SCAN's change to the finer mesh in its energy", "charge": -2, "stable_for_fermi_levels_eV": null, "net_spin_μB": 0, "structure": "One S lies 0.63 Å from a 4-fold site of C, with 5 C at 1.70 to 2.21 Å and 1 Ge at 1.97 Å. One Ge lies on a 4-fold site of C, with 3 C at 1.79 to 1.80 Å and 1 S at 1.97 Å. Those two atoms are 1.97 Å apart.", "energy_eV": {"HSE06": -4667.895}, "of_which_Kumagai_Oba_correction_eV": 0.701}], "search": {"charges_tried": [-2, -1, 0, 1, 2, 3, 4], "r2SCAN_relaxations_in_the_small_cell": 248, "r2SCAN_relaxations_in_the_main_cell": 20, "HSE06_relaxations": 11}, "host_crystal": {"lattice": "relaxed in r²SCAN", "primitive_cell_Å": ["0.0000 1.7800 -1.7800", "-1.7800 -1.7800 0.0000", "0.0000 1.7800 1.7800"], "atoms_Å": ["C -1.3350 0.4450 -1.3350", "C -0.4450 1.3350 1.3350"], "static_permittivity_in_r2SCAN_xx_yy_zz": [5.8, 5.8, 5.8], "supercells": {"small": {"atoms": 96, "nearest_image_Å": 8.7}, "main": {"atoms": 216, "nearest_image_Å": 10.7, "matrix": [[-3, 0, 3], [-3, 0, -3], [-3, -6, -3]], "k_point": [0.23, -0.23, -0.25]}, "large": {"atoms": 512, "nearest_image_Å": 14.2}}}, "run_times": ["search of many r²SCAN relaxations, four at a time, in the small cell, 10 runs (96 atoms): 207 to 543 s each on 16 vCPUs (AMD EPYC).", "r²SCAN relaxation, in the main cell, 24 runs: 29 to 108 s each on 8 vCPUs (AMD EPYC, Intel Xeon).", "HSE06 band edges, in the primitive cell (2 atoms): 8 s on 32 vCPUs (AMD EPYC).", "r²SCAN band edges, in the primitive cell, 2 runs (2 atoms): 6 to 27 s each on 32 vCPUs (AMD EPYC).", "HSE06 relaxation, in the main cell, 12 runs: 4 to 13 s each on one H100.", "r²SCAN single point, in the main cell on 2×2×2 k-points, 15 runs: 36 to 89 s each on 16 vCPUs (AMD EPYC).", "r²SCAN single point, in the main cell, 5 runs: 21 to 55 s each on 8 vCPUs (AMD EPYC).", "r²SCAN relaxation, in the large cell: 44 s on 32 vCPUs (AMD EPYC).", "r²SCAN relaxation, in the large cell, 4 runs: 6 to 10 s each on one H100."]}